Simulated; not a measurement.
{"series": "Loss of C2H4 from Cu(C2H4)Z as a neutral molecule, in the gas", "what_changes": "the ligand Z, which stays", "about": "These values are gathered from the members' own records, and the series may have further members that aren't given here. A pair of members is compared in the methods that have both. The methods disagree on it if two put it in opposite orders, each by more than any stated margin, and it's otherwise too close to tell if one is within that margin. Signs are counted likewise. A percentage is null where the mean size is within the margin. Agreement between methods doesn't show that they're right.", "quantities": [{"quantity": "the reaction's enthalpy at 298 K, in kJ/mol", "methods_and_checks": ["Single points, in Gaussian bases, on PBE0-D3(BJ) structures, with shared vibrational and spin–orbit terms. CCSD(T) is in a triple-zeta basis, with MP2's correction to quadruple zeta. A member may never have been made. The check that follows covers only the members that are marked as within it. On 25 measured binding enthalpies of neutral ligands (mostly CO on transition metals, and amines and ethers on group 13), ωB97M-V is off by a mean of 13 kJ/mol (12%), and misses the marks that were set beforehand."], "members": [{"member": "CuCp(C2H4) (Z = Cp)", "note": "It's within the check. ωB97M-V's reaction energy is 32 kJ/mol below CCSD(T)'s 199 (both electronic), so the main value is unsure.", "ωB97M-V": 159.8, "PBE0-D3(BJ)": 180.0, "r²SCAN-D4": 219.2, "ωB97M(2)": 198.2, "CCSD(T)": 192.0}, {"member": "CuCl(C2H4) (Z = Cl)", "note": "It's within the check. ωB97M-V's reaction energy is 27 kJ/mol below CCSD(T)'s 182 (both electronic), so the main value is unsure.", "ωB97M-V": 150.4, "PBE0-D3(BJ)": 164.3, "r²SCAN-D4": 198.6, "ωB97M(2)": 183.7, "CCSD(T)": 177.5}, {"member": "Cu(acac)(C2H4) (Z = acac, acetylacetonato)", "note": "It's within the check.", "ωB97M-V": 146.2, "PBE0-D3(BJ)": 162.0, "r²SCAN-D4": 195.9, "ωB97M(2)": 171.6, "CCSD(T)": 162.6}, {"member": "Cu(hfac)(C2H4) (Z = hfac, hexafluoroacetylacetonato)", "note": "It's within the check.", "ωB97M-V": 152.7, "PBE0-D3(BJ)": 167.3, "r²SCAN-D4": 201.2, "ωB97M(2)": 179.3, "CCSD(T)": 168.7}, {"member": "Cu(nacnac)(C2H4) (Z = nacnac, N,N'-dimethyl-2,4-pentanediiminato)", "note": "It's within the check.", "ωB97M-V": 126.5, "PBE0-D3(BJ)": 139.2, "r²SCAN-D4": 165.0, "ωB97M(2)": 145.9, "CCSD(T)": 137.4}], "agreement": {"margin": 4.0, "all methods": {"on_each_member's_sign": {"agree": 5, "disagree": 0}, "on_each_pair's_order": {"agree": 8, "disagree": 0, "too_close_to_tell": 2}}, "PBE0-D3(BJ) against ωB97M-V": {"on_each_member's_sign": {"agree": 5, "disagree": 0}, "on_each_pair's_order": {"agree": 8, "disagree": 0, "too_close_to_tell": 2}, "mean_difference": 15.4, "mean_absolute_difference_as_percent_of_the_mean_size": 10.5, "mean_absolute_difference_in_changes_between_members_as_percent_of_their_mean_size": 23.1}, "r²SCAN-D4 against ωB97M-V": {"on_each_member's_sign": {"agree": 5, "disagree": 0}, "on_each_pair's_order": {"agree": 8, "disagree": 0, "too_close_to_tell": 2}, "mean_difference": 48.9, "mean_absolute_difference_as_percent_of_the_mean_size": 33.2, "mean_absolute_difference_in_changes_between_members_as_percent_of_their_mean_size": 59.2}, "ωB97M(2) against ωB97M-V": {"on_each_member's_sign": {"agree": 5, "disagree": 0}, "on_each_pair's_order": {"agree": 9, "disagree": 0, "too_close_to_tell": 1}, "mean_difference": 28.6, "mean_absolute_difference_as_percent_of_the_mean_size": 19.5, "mean_absolute_difference_in_changes_between_members_as_percent_of_their_mean_size": 62.8}, "CCSD(T) against ωB97M-V": {"on_each_member's_sign": {"agree": 5, "disagree": 0}, "on_each_pair's_order": {"agree": 9, "disagree": 0, "too_close_to_tell": 1}, "mean_difference": 20.5, "mean_absolute_difference_as_percent_of_the_mean_size": 13.9, "mean_absolute_difference_in_changes_between_members_as_percent_of_their_mean_size": 73.5}}}]}